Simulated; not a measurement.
{"formula": "KZn2UCl8", "space_group": "R-3", "property": "band gap", "method": {"name": "HSE06, without phonons or spin–orbit coupling", "program": "dft", "known_error": "We have no test on such magnets, and in our tests on four magnetic dioxides of actinides HSE06 missed the measured gap by 0.3 eV on average."}, "notes": ["Spin–orbit coupling, which is left out, splits a partly filled f shell, and may change this gap markedly.", "Coordinates of k are in the reciprocal axes of the conventional cell.", "The remaining notes are on the crystal's structure and ground state.", "The ground state's moments on uranium are the spins alone, without the orbital moments that spin–orbit coupling brings. The real moments on uranium, and their order, may be quite different, or they may vanish.", "r²SCAN+U can choose the wrong magnetic order, or give one to a crystal that really has none."], "caution": "The crystal's structure or ground state is in some doubt; see the notes after the results.", "values": {"band_gap_eV": 3.23, "gap_type": "direct", "valence_top_at": "zone-boundary point k = (0, 0.5, 1)", "conduction_bottom_at": "zone-boundary point k = (0, 0.5, 1)", "least_direct_gap_eV": 3.23, "band_gap_with_spin_orbit_eV": null, "sizes_of_the_largest_moments_within_atomic_spheres_μB": {"U": 2.73}}, "structure": {"cell": {"a": 6.452, "c": 28.041}, "sites": [["K", "3a", 0, 0, 0], ["Zn", "6c", 0, 0, 0.2556], ["U", "3b", 0, 0, 0.5], ["Cl", "6c", 0, 0, 0.3333], ["Cl", "18f", 0.007, 0.3535, 0.5581]], "relaxed_in": "r²SCAN+U (U = 1 eV on uranium)", "starting_structure": "a calculated one from the Alexandria database"}, "ground_state": {"method": "r²SCAN+U", "program": "dft", "energy_above_hull_meV_per_atom": 59, "band_gap_eV": 2.51, "band_gap_with_spin_orbit_eV": 2.25, "magnetic_order": "ferromagnetic", "kind_of_order_is_decided_in_this_method": false}, "notes_on_the_results": {"notes": ["Both edges belong to the majority spin.", "The valence bands are as high at the zone-boundary point k = (0.5, 0, 0.5), to within 0.01 eV.", "HSE06 with spin–orbit coupling isn't set up here for magnets. The change that the coupling makes in r²SCAN+U would leave a gap of 2.97 eV, but what it does to this partly filled shell there needn't hold in HSE06.", "The remaining notes are on the crystal's structure and ground state.", "The magnetic order is undecided, since the lowest states are too close to rank with confidence."]}, "run_times": {"this_property": ["HSE06 single point with band energies, 2 runs (12 atoms, 25 k-points, bands at 4 k-points, spin-polarised): 2.1 to 4.5 min each on 16 vCPUs (Intel Xeon).", "PBEsol+U single point, 2 runs (12 atoms, 16 k-points, spin-polarised): 6 to 84 s each on 4 vCPUs (Intel Xeon).", "PBEsol+U search for the lowest filling of the orbitals (12 atoms, 16 k-points, spin-polarised, light settings): 3.7 min on 4 vCPUs (Intel Xeon).", "Together these used 2.1 vCPU-hours."]}}